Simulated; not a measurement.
{"formula": "NiIr2F9", "space_group": "P321", "property": "surface energy and work function", "of": {"face": "(1 0 -1 0)", "terminations": ["NiF, with F at 0.17 Å beneath it as cut", "F, with F at 1.11 Å and IrF2 at 1.29 Å beneath it as cut"]}, "method": {"name": "r²SCAN on a slab", "program": "dft", "known_error": "In our r²SCAN tests on four faces of Fe and Ni, work functions were 0.25 to 1.0 eV too low, and Fe's mean surface energy matched measurement; other magnets' are untested."}, "notes": ["The slab was started in the crystal's magnetic order, and no other was tried at the face.", "The surface stress is rough: in our test on one face of a metal, it went from 0.8 to 1.9 N/m with the mesh and the thickness.", "The moments are sizes, for each element's outermost atoms, however deep those lie. Each is within a sphere whose radius is about 0.4 of its atom's shortest bond, so a change in that bond at the face changes the value by that alone.", "The cut breaks 8.4 Ni–F (2.02 Å) and 2.8 Ir–F (2.00 Å) bonds per nm², for the two new faces together.", "The slab's two sides differ, so its energy and stress are their means, and any pair of numbers is in the order of the terminations.", "The slab's atoms weren't shaken in DFT, so any distortion that orders the orbitals at the face may have been missed. In our tests with a U on six faces whose ions have a choice of orbitals, shaking lowered two surface energies, by 12 and 23%.", "The slab is bare and stoichiometric. A learned potential (PET-OMat) chose its cut and starting positions, from which r²SCAN relaxed it, with its middle held. A reconstruction may have been missed, and no other thickness was tried.", "The values leave out spin–orbit coupling.", "The remaining notes are on the crystal's structure and ground state.", "Without a U, r²SCAN can turn an insulating oxide or halide with moments into a metal.", "r²SCAN can give a metal moments that are too large, or that the real one lacks, and can choose the wrong order."], "caution": "Some of these results are doubtful; see the notes after them.", "structure": {"cell": {"a": 4.959, "c": 7.185}, "sites": [["Ni", "1a", 0, 0, 0], ["Ir", "2d", "1/3", "2/3", 0.3368], ["F", "3f", 0.6519, 0, 0.5], ["F", "6g", 0.0383, 0.3347, 0.1759]], "relaxed_in": "r²SCAN", "starting_structure": "a calculated one, made by putting other elements into a structure from the Materials Project or the Crystallography Open Database and relaxing it with the learned potential PET-OMat", "slab": {"atoms": 36, "thickness_A": 12.9, "surface_cell": {"a": 4.96, "b": 7.18, "gamma": 90.0}}}, "values": {"mean_surface_energy_J_per_m2": 0.73, "work_function_eV": [7.29, 7.11], "mean_tensile_surface_stress_averaged_over_directions_N_per_m": -0.4, "outer_atoms_move_out_from_slab_middle_A": [{"Ni": -1.71, "F": -0.08}, {"F": 0.28}], "moment_within_spheres_of_topmost_atoms_μB": [{"Ni": 1.67}, {"Ni": 1.7}], "their_moment_within_spheres_in_the_crystal_μB": [{"Ni": 1.72}, {"Ni": 1.72}]}, "ground_state": {"method": "r²SCAN", "program": "dft", "energy_above_hull_meV_per_atom": 58, "magnetic_order": "ferromagnetic", "kind_of_order_is_decided_in_this_method": false}, "notes_on_the_results": {"notes": ["Relaxing forms new Ni–F bonds of 2.00 Å in place of severed ones.", "It moves Ni atoms by up to 1.8 Å, so the values are of a face that has rearranged, and may no longer end as it was cut.", "In r²SCAN+U (U = 2.4 eV on Ni) the crystal is a metal. Here it's relaxed and cut without the U, which our slabs keep only for closed shells, or for magnets with a clear gap. The slab's d or f electrons may still have settled in other orbitals than the crystal's, which isn't checked directly.", "Another cut of this face gives 0.69 J/m², as the mean of its two sides.", "The remaining notes are on the crystal's structure and ground state.", "The magnetic order is undecided, since the lowest states are too close to rank with confidence.", "The Ni ions lie on a symmetry axis and, by a rough count from the net moment, may have their d level partly filled. Uniform strains that split it led to no clearly lower state, but no run started from a Jahn–Teller distortion that alternates from ion to ion. So r²SCAN could have missed a gap that needs such a distortion, or an order of the orbitals or charges.", "The ground state's Fermi level lies about 0.3 eV below a gap of about 1.6 eV, with 1 hole between them for every 12 atoms.", "Spin–orbit coupling takes the ground state's density of states at the Fermi level from 0.30 to 0.43 per eV per atom."]}, "run_times": {"this_property": ["The learned potential PET-OMat, first guess at the structure, which DFT may not use (12 atoms): 11 s on 4 vCPUs (Intel Xeon).", "The learned potential PET-OMat, screening and relaxations of candidate slabs, 4 runs (at most 96 atoms): from 2.7 min (1 face) to 8.0 min (13 faces) on 16 vCPUs (AMD EPYC), summing to 18 min.", "r²SCAN relaxation in a fixed cell, 4 runs (spin-polarised, cell with vacuum): from 4.0 min (48 atoms, 40 k-points, 9 steps) to 14 min (96 atoms, 16 k-points, 11 steps) on 16 vCPUs (AMD EPYC), summing to 30 min.", "r²SCAN relaxation in a fixed cell (36 atoms, 48 k-points, spin-polarised, cell with vacuum, 7 steps): 14 s on one H100 GPU.", "r²SCAN single point, 7 runs (spin-polarised): from 2.0 min (12 atoms, 1,320 k-points) to 9.5 min (96 atoms, 30 k-points, cell with vacuum) on 16 vCPUs (AMD EPYC), summing to 32 min.", "r²SCAN single point, 3 runs (spin-polarised): from 8 s (12 atoms, 1,408 k-points) to 14 s (24 atoms, 768 k-points) on one H100 GPU, summing to 35 s.", "r²SCAN single point with band energies (48 atoms, 55 k-points, bands at 18 k-points, spin-polarised, cell with vacuum): 9.3 min on 16 vCPUs (Intel Xeon).", "Together these used 24 vCPU-hours and 49 s of an H100.", "These runs were for 5 cuts of its faces together."]}}